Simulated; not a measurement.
{"formula": "BaGd2Se4", "space_group": "Pnma", "property": "lattice thermal conductivity", "of": {"temperature_K": 300}, "method": {"name": "the phonons' Boltzmann equation with three-phonon, four-phonon and isotope scattering but none by spins, and wave-like tunnelling between branches, on forces from r²SCAN+rVV10", "program": "The DFT code, phono3py 4.13 and FourPhonon 1.3, with our own scripts for the force constants", "known_error": "In our test of r²SCAN near 300 K on 44 crystals that are bonded in three dimensions, it lay typically 13% above single crystals' measured values and 50% above polycrystals', and one in ten was off by a factor of 2. None of those was a metal or a magnet, or held hydrogen."}, "notes": ["The crystal is taken as perfectly ordered, and any mixing of its elements on one kind of site, as in a solid solution, would usually lower the conductivity, and greatly if their masses differ widely.", "The conductivity is a mean over directions, for the perfect lattice as it is at 0 K, whether or not that survives to this temperature.", "The force constants were fitted to the forces in 50 randomly displaced supercells, with Born charges found by perturbation theory with PBEsol, on the crystal as relaxed in that.", "The strongest bonds set the cubic forces' share, which says little of a loosely held atom.", "The carriers' medians are weighted by the heat that each mode carries, and that of the free path needn't be the product of the other two. These medians follow whichever modes still carry the heat, so more scattering can raise them.", "The carriers' speed along a direction is only its part that way, and the figures that name no direction are of the mean.", "Branches are counted from the lowest at each wavevector.", "The phonons' mesh has 195 wavevectors, and a listed mode's share of the heat is that of all its equivalent wavevectors together. The modes nearest Γ also stand for the longer waves that the mesh misses, so their shares, and those of the lowest frequencies, depend on the mesh.", "Tunnelling between branches is in the conductivity, and is left out of the shares of the heat and of the medians.", "An element's sites are numbered in the order in which the structure lists them.", "The heat capacity and the diffusivity too are the vibrations' alone.", "Wavevectors q are in the reciprocal axes of the conventional cell.", "The remaining notes are on the crystal's structure and ground state.", "The gap in r²SCAN+rVV10 is typically 20 to 30% too narrow, by our tests.", "r²SCAN+rVV10 can choose the wrong magnetic order, or give one to a crystal that really has none."], "caution": "The crystal's structure or ground state is in some doubt; see the notes after the results.", "values": {"conductivity_W_per_m_K": 2.2, "conductivity_by_axis_W_per_m_K": {"a": 1.4, "b": 3.5, "c": 1.7}, "isotopically_pure_conductivity_W_per_m_K": 2.2, "conductivity_in_100_nm_grains_W_per_m_K": 1.6, "conductivity_by_axis_within_one_100_nm_grain_W_per_m_K": {"a": 1.0, "b": 2.6, "c": 1.2}, "frequency_below_which_heat_is_carried_in_100_nm_grains_cm-1": {"50%": 49, "90%": 106}, "percent_of_heat_by_the_lowest_three_branches_in_100_nm_grains": 35, "lattice_thermal_diffusivity_mm2_per_s": 1.6, "isochoric_heat_capacity_MJ_per_m3_K": 1.37, "heat_carriers": {"median_free_path_nm": 26, "median_speed_km_per_s": 1.8, "median_lifetime_ps": 13, "percent_of_heat_capacity_that_carries_half_the_heat": 1.3}, "heat_carriers_along_the_best_direction": {"median_speed_km_per_s": 1.3, "median_lifetime_ps": 9.9, "percent_of_heat_capacity_that_carries_half_the_heat": 1.8}, "heat_carriers_along_the_worst_direction": {"median_speed_km_per_s": 1.2, "median_lifetime_ps": 17, "percent_of_heat_capacity_that_carries_half_the_heat": 0.48}, "frequency_below_which_heat_is_carried_cm-1": {"50%": 40, "90%": 95}, "percent_of_heat_by_frequency_cm-1": {"0 to 20": 16, "20 to 40": 34, "40 to 60": 24, "60 to 80": 12, "80 to 100": 6, "100 to 120": 4, "120 to 140": 2, "over 140": 3}, "percent_of_heat_by_branch": {"1": 15, "2": 17, "3": 13, "4": 8, "5": 6, "6": 4, "7 to 84": 37}, "modes_that_carry_the_most_heat": [{"branch": 3, "at": "q = (0, 1/13, 0)", "equivalent_wavevectors": 2, "frequency_cm-1": 24, "speed_km_per_s": 3.9, "lifetime_ps": 68, "percent_of_heat": 4.8}, {"branch": 2, "at": "q = (0, 1/13, 1/3)", "equivalent_wavevectors": 4, "frequency_cm-1": 20, "speed_km_per_s": 2.0, "lifetime_ps": 70, "percent_of_heat": 2.5}, {"branch": 3, "at": "q = (1/5, 1/13, 0)", "equivalent_wavevectors": 4, "frequency_cm-1": 30, "speed_km_per_s": 3.7, "lifetime_ps": 23, "percent_of_heat": 2.4}, {"branch": 5, "at": "q = (0, 1/13, 1/3)", "equivalent_wavevectors": 4, "frequency_cm-1": 38, "speed_km_per_s": 3.8, "lifetime_ps": 17, "percent_of_heat": 2.1}, {"branch": 2, "at": "q = (1/5, 1/13, 1/3)", "equivalent_wavevectors": 8, "frequency_cm-1": 22, "speed_km_per_s": 1.9, "lifetime_ps": 36, "percent_of_heat": 2.1}, {"branch": 6, "at": "q = (1/5, 1/13, 1/3)", "equivalent_wavevectors": 8, "frequency_cm-1": 41, "speed_km_per_s": 3.1, "lifetime_ps": 14, "percent_of_heat": 2.0}, {"branch": 4, "at": "q = (1/5, 0, 1/3)", "equivalent_wavevectors": 4, "frequency_cm-1": 33, "speed_km_per_s": 3.1, "lifetime_ps": 22, "percent_of_heat": 2.0}, {"branch": 4, "at": "q = (0, 0, 1/3)", "equivalent_wavevectors": 2, "frequency_cm-1": 29, "speed_km_per_s": 3.3, "lifetime_ps": 29, "percent_of_heat": 1.9}], "heat_capacity_weighted_anharmonic_linewidth_percent_of_frequency": 1.2, "cubic_forces_at_classical_thermal_displacements_percent_of_harmonic": 19, "four_phonon_percent_of_heat_carrying_phonons_scattering": 6, "tunnelling_percent_of_conductivity": 8}, "structure": {"cell": {"a": 12.75, "b": 4.224, "c": 15.203}, "sites": [["Ba", "4c", 0.2423, 0.25, 0.1632], ["Gd", "4c", 0.0682, 0.25, 0.3917], ["Gd", "4c", 0.0786, 0.25, 0.8993], ["Se", "4c", 0.0838, 0.25, 0.5786], ["Se", "4c", 0.2921, 0.25, 0.8326], ["Se", "4c", 0.3713, 0.25, 0.5245], ["Se", "4c", 0.4782, 0.25, 0.283]], "relaxed_in": "r²SCAN+rVV10", "starting_structure": "a calculated one from the Materials Project"}, "ground_state": {"method": "r²SCAN+rVV10", "program": "dft", "energy_above_hull_meV_per_atom": 0, "magnetic_order": "ferrimagnetic", "kind_of_order_is_decided_in_this_method": false}, "notes_on_the_results": {"notes": ["The forces are those of the ferrimagnetic state that was calculated, at 0 K. Its spins then have less symmetry than the crystal, so the fit averages the force constants over their domains, and misses the harmonic forces by 0.2%. Heat that the spins carry is left out, and so is their scattering of phonons. That scattering would lower the lattice's part, above all where the spins are disordered. In our test at 300 K, MnF₂, MnO and MnTe, and NiO and Fe₂O₃ with a U, came out at 0.7 to 1.4 times their measured conductivities, but Cr₂O₃ at 3.4 times.", "The conductivity would be 6% higher without four-phonon scattering, and 1% lower in the relaxation-time approximation.", "Our own correction for the longest sound waves, which phono3py's mesh samples poorly, gives 12% of the conductivity.", "The grains' walls are taken to scatter every phonon. The conductivity in grains includes 0.17 W/(m K) of tunnelling, which was calculated again with the walls' scattering added to the modes' widths. The values by axis within one grain include tunnelling.", "Tunnelling isn't calculated again for the mean values without four-phonon scattering and with one isotope of each element, but is held at 0.17 W/(m K).", "By the fitted force constants, the lowest optical mode at Γ is 32 cm⁻¹, moving the atoms mostly along a, with 47% of its kinetic energy on Gd (31% on Gd1 and 16% on Gd2), 38% on Se (14% on Se4) and 15% on Ba; and the lowest mode of the waves that double the cell, at q = (0, 0, 1/2), is 19 cm⁻¹, moving the atoms mostly along a, with 42% of its kinetic energy on Gd (23% on Gd1 and 19% on Gd2), 41% on Se (11% on Se4 and 11% on Se1) and 17% on Ba. Under 40 cm⁻¹ the fit can be off by tens of cm⁻¹, and can hide a weak instability. A mode can be low because its atoms are heavy, so these shares needn't show which atom is held most loosely.", "A separate calculation of its harmonic spectrum, by frozen waves, found no imaginary mode at its own wavevectors.", "The remaining notes are on the crystal's structure and ground state.", "The magnetic order is undecided, since the lowest states are too close to rank with confidence.", "The gap depends on the order: in r²SCAN+rVV10 and on the same k-points, another state, with opposed spins and no net moment, has a gap that is 0.09 eV wider."]}, "run_times": {"this_property": ["Drawing of randomly displaced supercells: 3 s on 4 vCPUs (AMD EPYC).", "r²SCAN+rVV10 single point, 54 runs (spin-polarised): from 71 s (84 atoms, 4 k-points) to 13 min (140 atoms, 2×2×2 k-mesh) on 16 vCPUs, summing to 3.1 h.", "PBEsol single point (28 atoms, 12 k-points, spin-polarised): 73 s on 4 vCPUs (Intel Xeon).", "PBEsol single point (28 atoms, 60 k-points, spin-polarised): 2.1 min on 16 vCPUs (Intel Xeon).", "PBEsol relaxation (28 atoms, 12 k-points, spin-polarised, 6 steps): 80 s on 16 vCPUs (Intel Xeon).", "PBEsol single point with band energies, 2 runs (28 atoms, 60 k-points, spin-polarised): 2.0 min (bands at 5 k-points) and 4.3 min (bands at 52 k-points) on 16 vCPUs (Intel Xeon).", "PBEsol DFPT permittivity and Born charges with their ground state (28 atoms, 36 k-points, further k-points of its own for the field's response, spin-polarised): 23 min on 16 vCPUs (Intel Xeon).", "phono3py and FourPhonon, phonon Boltzmann transport with three-phonon scattering and randomly sampled four-phonon processes, after a fit of force constants to given forces (28 atoms, 195 three-phonon q-points): 7.2 min on 16 vCPUs (AMD EPYC).", "Together these used 61 vCPU-hours."]}}